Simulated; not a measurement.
{"formula": "Rb3CaMn2F9", "space_group": "P-3m1", "property": "magnetic ground state among collinear orders", "method": {"name": "r²SCAN+U (U = 1.7 eV on Mn)", "program": "dft", "known_error": "On oxides and halides with a U in our tests, it told rightly whether a magnet has a net moment or is an antiferromagnet in 158 of 184, missed measured ordered moments by 0.3 μB on average, and gave an order to 10 of 11 that really have none. Its competing phases and elements may have used any of our builds. Put on one zero, their energies agreed within 0.13 meV per atom in nine of ten, but about one magnetic run in fifty ended in another state."}, "notes": ["The moments are spins alone, and a site's is that within a sphere whose radius is about 0.4 of its atom's shortest bond.", "In our tests on five chlorides and bromides, the gap in r²SCAN with a U was up to 1.5 eV too narrow. We have tested no fluoride, whose gap may be several eV too narrow."], "caution": "Some of these results are doubtful; see the notes after them.", "structure": {"cell": {"a": 6.091, "c": 7.469}, "sites": [["Rb", "1a", 0, 0, 0], ["Rb", "2d", "1/3", "2/3", 0.3289], ["Ca", "1b", 0, 0, 0.5], ["Mn", "2d", "1/3", "2/3", 0.8385], ["F", "3e", 0.5, 0, 0], ["F", "6i", 0.1712, 0.8288, 0.6736]], "relaxed_in": "r²SCAN+U (U = 1.7 eV on Mn)", "starting_structure": "a calculated one from the Alexandria database"}, "values": {"magnetic_order": "antiferromagnetic", "kind_of_order_is_decided_in_this_method": true, "net_moment_μB_per_formula_unit": 0.0, "site_moments_μB": {"Mn": [4.25, -4.25]}, "list_of_orders": [{"order": "the ground state's order (spins opposed in all of the Mn–Mn pairs at 4.26 Å and all at 6.16 Å)", "energy_meV_per_magnetic_atom": -13.0}, {"order": "spins opposed in all of the Mn–Mn pairs at 4.26 Å and none at 6.16 Å", "energy_meV_per_magnetic_atom": -12.9}, {"order": "spins opposed in 2/3 of the Mn–Mn pairs at 4.26 Å and 1/3 at 6.16 Å", "energy_meV_per_magnetic_atom": -8.8}, {"order": "spins opposed in 2/3 of the Mn–Mn pairs at 4.26 Å and 2/3 at 6.16 Å", "energy_meV_per_magnetic_atom": -8.7}, {"order": "parallel spins", "energy_meV_per_magnetic_atom": 0}]}, "ground_state": {"method": "r²SCAN+U", "program": "dft", "energy_above_hull_meV_per_atom": 1}, "notes_on_the_results": {"notes": ["By their coarse meshes of k-points, the list's energies can be several meV off.", "Spins are opposed in all of the Mn–Mn pairs at 4.26 Å and in none at 6.09 Å. The spins form alternating (001) layers, 2.4 to 5.1 Å apart. The pairs that F bridges at over 140° are Mn–F–Mn at 4.26 Å (180°), all opposed.", "This is the lowest state found from eight collinear starts. The list's distances and energies, per Mn, are from rougher runs with fewer k-points, on the structure relaxed from parallel spins. With the full k-points, and relaxed only where that promised a gain, this state lies 13.0 meV per Mn below parallel spins. Relaxing this order promised next to no gain, so its structure is the one to which the parallel start relaxed. The list leaves out further states, from −4.5 up."]}}